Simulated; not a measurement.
{"formula": "Ca3Pa2PuAs6", "space_group": "C2/m", "property": "magnetic ground state among collinear orders", "method": {"name": "r²SCAN+rVV10", "program": "dft", "known_error": "On compounds of Ce, Yb and the actinides in our tests, it told rightly whether a magnet has a net moment or is an antiferromagnet in 29 of 41, and gave moments to 30 of 43 that have no magnetic order."}, "notes": ["The moments are spins alone, and a site's is that within a sphere whose radius is about 0.4 of its atom's shortest bond.", "A label such as As1 counts that element's sites, in the structure's order.", "The values with spin–orbit coupling rest on a further run, with no atom moved and the spins started along c. All the others leave it out. A small change in an actinide's spin doesn't show that the coupling matters little.", "The polarisation is averaged over about 0.1 eV.", "Few compounds of Pa have been made, so a missing competing phase is likelier than usual.", "A partly filled 5f shell has several states in r²SCAN, and a calculation can end in one that is up to 0.1 eV per atom above the lowest, with another gap and another ranking of the magnetic orders. In our tests, r²SCAN's volumes for metals with moments on uranium, plutonium or americium ran from 6% too small to 15% too large.", "The moments on protactinium and plutonium are the spins alone, without the orbital moment, which opposes the spin and is usually as large or larger. The real moments on protactinium and plutonium, and their order, may be quite different, and in many such metals they vanish. With five 5f electrons plutonium's real moment is about 1 μB at most, and with six it is zero, so a larger spin here doesn't mean a larger real moment.", "r²SCAN+rVV10 can give a metal moments that are too large, or that the real one lacks, and can choose the wrong order."], "caution": "Some of these results are doubtful; see the notes after them.", "structure": {"cell": {"a": 7.238, "b": 12.541, "c": 7.215, "beta": 109.57}, "sites": [["Ca", "2a", 0, 0, 0], ["Ca", "4g", 0, 0.3356, 0], ["Pa", "4h", 0, 0.1671, 0.5], ["Pu", "2d", 0, 0.5, 0.5], ["As", "4i", 0.2357, 0, 0.7353], ["As", "8j", 0.2494, 0.3289, 0.7346]], "relaxed_in": "r²SCAN+rVV10", "starting_structure": "a calculated one from the Alexandria database"}, "values": {"magnetic_order": "ferromagnetic", "kind_of_order_is_decided_in_this_method": true, "net_moment_μB_per_formula_unit": 5.92, "magnetisation_T": 0.22, "site_moments_μB": {"Pa": 0.34, "Pu": 4.83, "As1": -0.03, "As2": -0.04}, "spin_polarisation_at_fermi_level_percent": 84, "with_spin_orbit": {"sizes_of_spin_moments_μB": {"Pa": 0.27, "Pu": 4.61}, "net_spin_moment_μB_per_formula_unit": 5.59}, "without_it_on_the_same_k_points": {"sizes_of_spin_moments_μB": {"Pa": 0.34, "Pu": 4.83}, "net_spin_moment_μB_per_formula_unit": 5.91}, "list_of_orders": [{"order": "parallel spins", "energy_meV_per_magnetic_atom": 0}, {"order": "spins opposed in half of the Pu–Pu pairs at 7.21 Å and none at 7.24 Å", "energy_meV_per_magnetic_atom": 9.0}, {"order": "spins opposed in all of the Pu–Pu pairs at 7.21 Å and none at 7.24 Å", "energy_meV_per_magnetic_atom": 18.0}, {"order": "spins opposed in none of the Pu–Pu pairs at 7.21 Å and 2/3 at 7.24 Å", "energy_meV_per_magnetic_atom": 32}]}, "ground_state": {"method": "r²SCAN+rVV10", "program": "dft", "energy_above_hull_meV_per_atom": 15}, "notes_on_the_results": {"notes": ["By their coarse meshes of k-points, the list's energies can be several meV off.", "This is the lowest state found from seven collinear starts. The list's distances and energies, per Pu, are from rougher runs with fewer k-points, on the structure relaxed from parallel spins. With the full k-points, and relaxed only where that promised a gain, the best other state of short period (spins opposed in all of the pairs at 7.21 Å and none at 7.24 Å) lies 15.7 meV per Pu higher. An order that turns over less often, as with two layers up and two down, or unevenly, as with one spin in four, lies closer to parallel spins, at +6.7 meV per Pu with the full k-points, but isn't counted as the best other state. The list leaves out further states, from +36 up.", "It isn't a half-metal: the minority spin has a gap of 0.98 eV, but the Fermi level lies 0.12 eV above it. DFT can miss strong correlation in the 5f bands of protactinium and plutonium, so the real states at the Fermi level may be quite different.", "Spin–orbit coupling takes the ground state's density of states at the Fermi level from 0.57 to 0.72 per eV per atom."]}}